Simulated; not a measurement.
{"formula": "CaSi(PO4)2", "space_group": "P-3", "property": "electric field gradients and quadrupole couplings", "method": {"name": "r²SCAN", "program": "dft", "known_error": "In our tests on 74 crystals, 83 quadrupole couplings of various elements lay typically 10% from the measured ones, and within 25% four times in five, though small ones can be far off."}, "notes": ["The gradients are for atoms at rest. Vzz is the tensor's principal value of largest size. A coupling is the size of eQVzz/h, for the isotope's tabulated quadrupole moment Q (Stone, IAEA, INDC(NDS)-0833, 2021). A site's number counts its element's sites in the structure's order.", "The remaining notes are on the crystal's structure and ground state.", "The gap in r²SCAN is typically 20 to 30% too narrow, by our tests."], "structure": {"cell": {"a": 4.666, "c": 6.802}, "sites": [["Ca", "1a", 0, 0, 0], ["Si", "1b", 0, 0, 0.5], ["P", "2d", "1/3", "2/3", 0.2708], ["O", "2d", "1/3", "2/3", 0.0497], ["O", "6g", 0.0589, 0.3258, 0.3435]], "relaxed_in": "r²SCAN", "starting_structure": "a calculated one from the Alexandria database"}, "values": {"sites": {"Ca": {"Vzz_1e21_V_per_m2": 1.05, "asymmetry": 0.0, "isotope": "43Ca", "quadrupole_coupling_size_MHz": 1.04, "highest_NQR_line_MHz": 0.222}, "Si": {"Vzz_1e21_V_per_m2": -0.083, "asymmetry": 0.0}, "P": {"Vzz_1e21_V_per_m2": -3.56, "asymmetry": 0.0}, "O1": {"Vzz_1e21_V_per_m2": 7.24, "asymmetry": 0.0, "Vzz_axis": "along c (towards a neighbouring P)", "isotope": "17O", "quadrupole_coupling_size_MHz": 4.48, "highest_NQR_line_MHz": 1.34}, "O2": {"Vzz_1e21_V_per_m2": 11.5, "asymmetry": 0.22, "Vzz_axis": "at 13° to its shortest bond (to P)", "isotope": "17O", "quadrupole_coupling_size_MHz": 7.09, "highest_NQR_line_MHz": 2.11}}}, "ground_state": {"method": "r²SCAN", "program": "dft", "energy_above_hull_meV_per_atom": 54, "magnetic_order": "none"}, "notes_on_the_results": {"notes": ["By Löwdin's projections, O1's p orbital along the axis of Vzz holds 1.57 electrons, and the two across it 1.75 each on average; O2's p orbital along the axis of Vzz holds 1.52 electrons, and the two across it 1.81 each on average. These counts move charge from anions to cations, so they compare only between sites with like neighbours, and to about 0.03 electron. In our tests such counts followed large changes of a gradient, but not always those of about 10%."]}, "run_times": {"this_property": ["r²SCAN single point with electric field gradients (12 atoms, 384 k-points): 10 s on 4 vCPUs (AMD EPYC).", "r²SCAN single point (12 atoms, 384 k-points): 13 s on 4 vCPUs (AMD EPYC).", "Together these used 92 vCPU-seconds."]}}